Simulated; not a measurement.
{"formula": "Li2ZnGeSe4", "space_group": "Pc", "property": "lattice thermal conductivity", "of": {"temperature_K": 300}, "method": {"name": "the phonons' Boltzmann equation with three-phonon, four-phonon and isotope scattering, and wave-like tunnelling between branches, on forces from r²SCAN", "program": "The DFT code, phono3py 4.13 and FourPhonon 1.3, with our own scripts for the force constants", "known_error": "In our test of r²SCAN near 300 K on 44 crystals that are bonded in three dimensions, it lay typically 13% above single crystals' measured values and 50% above polycrystals', and one in ten was off by a factor of 2."}, "notes": ["The conductivity is a mean over directions, for the perfect lattice as it is at 0 K, whether or not that survives to this temperature.", "The force constants were fitted to the forces in 142 randomly displaced supercells, with Born charges found by perturbation theory with r²SCAN.", "The strongest bonds set the cubic forces' share, which says little of a loosely held atom.", "The carriers' medians are weighted by the heat that each mode carries, and that of the free path needn't be the product of the other two. These medians follow whichever modes still carry the heat, so more scattering can raise them.", "Branches are counted from the lowest at each wavevector.", "The phonons' mesh has 405 wavevectors, and a listed mode's share of the heat is that of all its equivalent wavevectors together. The modes nearest Γ also stand for the longer waves that the mesh misses, so their shares, and those of the lowest frequencies, depend on the mesh.", "Tunnelling between branches is in the conductivity, and is left out of the shares of the heat and of the medians.", "An element's sites are numbered in the order in which the structure lists them.", "Wavevectors q are in the reciprocal axes of the conventional cell.", "The remaining notes are on the crystal's structure and ground state.", "The gap in r²SCAN is typically 20 to 30% too narrow, by our tests."], "values": {"conductivity_W_per_m_K": 4.3, "conductivity_by_axis_W_per_m_K": {"a": 4.7, "b": 4.3, "c": 4.4}, "principal_conductivities_W_per_m_K": [4.0, 4.3, 4.7], "isotopically_pure_conductivity_W_per_m_K": 4.4, "conductivity_in_100_nm_grains_W_per_m_K": 2.3, "conductivity_by_axis_within_one_100_nm_grain_W_per_m_K": {"a": 2.5, "b": 2.2, "c": 2.3}, "frequency_below_which_heat_is_carried_in_100_nm_grains_cm-1": {"50%": 41, "90%": 85}, "percent_of_heat_by_the_lowest_three_branches_in_100_nm_grains": 69, "lattice_thermal_diffusivity_mm2_per_s": 2.7, "isochoric_heat_capacity_MJ_per_m3_K": 1.62, "heat_carriers": {"median_free_path_nm": 90, "median_speed_km_per_s": 1.9, "median_lifetime_ps": 43, "percent_of_heat_capacity_that_carries_half_the_heat": 0.75}, "frequency_below_which_heat_is_carried_cm-1": {"50%": 33, "90%": 69}, "percent_of_heat_by_frequency_cm-1": {"0 to 10": 2, "10 to 20": 19, "20 to 30": 23, "30 to 40": 22, "40 to 50": 16, "50 to 60": 5, "60 to 70": 3, "70 to 80": 3, "80 to 90": 3, "over 90": 4}, "percent_of_heat_by_branch": {"1": 29, "2": 32, "3": 21, "4": 4, "5": 1, "6": 1, "7 to 48": 11}, "modes_that_carry_the_most_heat": [{"branch": 2, "at": "q = (1/9, 1/9, 0)", "equivalent_wavevectors": 4, "frequency_cm-1": 20, "speed_km_per_s": 2.2, "lifetime_ps": 110, "percent_of_heat": 2.4}, {"branch": 3, "at": "q = (1/9, 0, −1/5)", "equivalent_wavevectors": 2, "frequency_cm-1": 26, "speed_km_per_s": 3.8, "lifetime_ps": 68, "percent_of_heat": 2.4}, {"branch": 3, "at": "q = (0, 1/9, 0)", "equivalent_wavevectors": 2, "frequency_cm-1": 21, "speed_km_per_s": 3.8, "lifetime_ps": 86, "percent_of_heat": 2.3}, {"branch": 3, "at": "q = (1/9, 1/9, −1/5)", "equivalent_wavevectors": 4, "frequency_cm-1": 32, "speed_km_per_s": 3.6, "lifetime_ps": 46, "percent_of_heat": 2.3}, {"branch": 2, "at": "q = (1/9, 1/9, −1/5)", "equivalent_wavevectors": 4, "frequency_cm-1": 20, "speed_km_per_s": 2.3, "lifetime_ps": 100, "percent_of_heat": 2.2}, {"branch": 3, "at": "q = (1/9, 1/9, 0)", "equivalent_wavevectors": 4, "frequency_cm-1": 33, "speed_km_per_s": 3.5, "lifetime_ps": 44, "percent_of_heat": 2.2}, {"branch": 2, "at": "q = (0, 1/9, 0)", "equivalent_wavevectors": 2, "frequency_cm-1": 12, "speed_km_per_s": 2.1, "lifetime_ps": 240, "percent_of_heat": 2.1}, {"branch": 1, "at": "q = (0, 1/9, 0)", "equivalent_wavevectors": 2, "frequency_cm-1": 10, "speed_km_per_s": 1.8, "lifetime_ps": 330, "percent_of_heat": 2.1}], "heat_capacity_weighted_anharmonic_linewidth_percent_of_frequency": 1.4, "cubic_forces_at_classical_thermal_displacements_percent_of_harmonic": 21, "four_phonon_percent_of_heat_carrying_phonons_scattering": 11, "tunnelling_percent_of_conductivity": 2}, "structure": {"cell": {"a": 6.59, "b": 6.882, "c": 10.556, "beta": 128.42}, "sites": [["Li", "2a", 0, 0.1552, 0], ["Li", "2a", 0.2513, 0.3288, 0.7573], ["Zn", "2a", 0.7421, 0.3197, 0.2492], ["Ge", "2a", 0.4957, 0.1771, 0.5021], ["Se", "2a", 0.1334, 0.19, 0.4993], ["Se", "2a", 0.3834, 0.3235, 0.264], ["Se", "2a", 0.6177, 0.1479, 0.0073], ["Se", "2a", 0.8458, 0.3392, 0.7369]], "relaxed_in": "r²SCAN", "starting_structure": "a measured one from the Crystallography Open Database"}, "ground_state": {"method": "r²SCAN", "program": "dft", "energy_above_hull_meV_per_atom": 0, "magnetic_order": "none"}, "notes_on_the_results": {"notes": ["The direction of the lowest principal value lies 6° from the normal to a and b.", "The conductivity would be 13% higher without four-phonon scattering, and unchanged in the relaxation-time approximation.", "Our own correction for the longest sound waves, which phono3py's mesh samples poorly, gives 15% of the conductivity.", "The grains' walls are taken to scatter every phonon. The conductivity in grains includes 0.10 W/(m K) of tunnelling, which was calculated again with the walls' scattering added to the modes' widths. The values by axis within one grain include tunnelling.", "By the fitted force constants, the lowest optical mode at Γ is 50 cm⁻¹, with 69% of its kinetic energy on Se (24% on Se3 and 17% on Se4) and 20% on Zn; and the lowest mode of the waves that double the cell, at q = (0, 0, 1/2), is 40 cm⁻¹, with 64% of its kinetic energy on Se (18% on Se2 and 16% on Se4), 19% on Zn and 15% on Ge. Under 40 cm⁻¹ the fit can be off by tens of cm⁻¹, and can hide a weak instability. A mode can be low because its atoms are heavy, so these shares needn't show which atom is held most loosely.", "A separate calculation of its harmonic spectrum, by frozen waves, found no imaginary mode at its own wavevectors."]}, "run_times": {"this_property": ["Drawing of randomly displaced supercells: 2 s on 4 vCPUs (AMD EPYC).", "r²SCAN single point, 146 runs: from 7 s (64 atoms, 4 k-points) to 1.7 min (64 atoms, 2×2×2 k-mesh) on 16 vCPUs, summing to 54 min.", "r²SCAN DFPT permittivity and Born charges with their ground state (16 atoms, 48 k-points, further k-points of its own for the field's response): 73 s on 16 vCPUs (Intel Xeon).", "phono3py and FourPhonon, phonon Boltzmann transport with three-phonon scattering and randomly sampled four-phonon processes, after a fit of force constants to given forces (16 atoms, 405 three-phonon q-points): 6.4 min on 16 vCPUs (Intel Xeon).", "Together these used 17 vCPU-hours."]}}